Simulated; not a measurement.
{"material": "Pnma Co₂Si(100) on Cmce Ga(001)", "family": "joints between two conductors", "design": {"substrate": "Ga", "film": "Co2Si", "fit": 1}, "method": "One abrupt interface between two stoichiometric slabs in vacuum, at 0 K, with the film strained to the substrate. Indices are on the axes of each space group's standard setting. Each crystal was relaxed beforehand in r²SCAN+rVV10 in VASP. The learned potential PET-MAD ranked its faces and endings, and with D3 chose the arrangement, and but for magnetic metals and some other magnets set the film's thinning and inner displacements and each slab's far face, which DFT holds as they are. r²SCAN+rVV10 in our DFT code (PAW, 480 eV, dipole correction) relaxed up to 6 Å on each side of the interface, and the same atoms of each slab alone, for up to three pairs of endings. The values are those of the pair with the highest work of separation less the cost of its two cuts, which is the potential's less what the bare slabs gain in DFT.", "check_against_measurements": {"summary": "The works were compared with published values for 30 pairs. The 6 pairs of solid elements, whose values rest on estimated surface energies, were 0.27 J/m² off (root mean square), but the 24 of a metal on a carbide, nitride or boride, mostly measured as liquid drops and then raised by 28% (the median by which the solid metals' calculated surface energies exceed their liquids' measured surface tensions), were 1.3 J/m² too high on average, and their differences hardly beat predicting none (1.15 against 1.26 J/m²). The work functions of 41 faces, nearly all of elements, were 0.31 eV off, and 0.11 eV too low on average. Works between other compounds, and the distance, are unchecked. About a fifth of the library was added after this comparison: most of its magnets, ordered alloys and semimetals, every crystal of over 24 atoms, and those with Pr, Nd or a noble gas.", "properties": {"work of separation": {"bar": "missed, with an error in a change of 1.18 J/m², against a bar of 0.45 and 1.44 for predicting no change", "least_change_taken_as_resolved": "1.45 J/m²"}, "contact potential": {"bar": "missed, with an error in a change of 0.41 eV, against a bar of 0.30 and 0.82 for predicting no change", "least_change_taken_as_resolved": "0.45 eV"}}}, "warnings": ["Co₂Si is taken to have no magnetic order, and so has no spin here, whether or not r²SCAN would give it a moment.", "Nothing tests how far the two crystals would react in time, or whether this interface could be grown. Other faces, endings or oxygen contents can give very different values."], "caution": "Some of these results are doubtful; see the notes after them.", "substrate": {"formula": "Ga", "space_group": "Cmce", "lattice_lengths_A": [4.465, 7.564, 4.483], "face": "(001)", "cells_in_the_ending": 1, "outer_planes_before_relaxing": "Ga, Ga at 0.8 Å, Ga at 2.2 Å, Ga at 3.0 Å", "bare_work_function_eV": 4.22}, "film": {"formula": "Co2Si", "space_group": "Pnma", "lattice_lengths_A": [4.798, 3.659, 6.982], "face": "(100)", "cells_in_the_ending": 1, "outer_planes_before_relaxing": "Co, Co at 0.4 Å, CoSi at 1.1 Å, CoSi at 1.7 Å", "on_the_relaxed_bare_face": "each element's outermost atom lies at a depth of 0.0 Å for Co and 0.7 Å for Si", "note": "The lattice lengths are the unstrained crystal's, and the bare levels the strained film's.", "bare_work_function_eV": 4.09}, "fit": "2 cells of Co₂Si(100) on 3 of Ga(001), with [010] along [010], in 50.7 Å² and 96 atoms; the film is strained by +3.4% and −4.1% in the plane and +0.4% along its normal", "values": {"work_of_separation_J_per_m2": 3.71, "shortest_distance_across_A": 2.33, "contact_potential_eV": -0.13}, "standard_errors": {}, "definitions": {"work_of_separation_J_per_m2": "The energy to part the interface into two relaxed slabs, with the film still strained.", "shortest_distance_across_A": "The shortest distance between an atom of the substrate and one of the film.", "contact_potential_eV": "The film's work function less the substrate's, on the bare faces that join."}, "search": ["the learned potential PET-MAD, with D3's dispersion, relaxed 30 placings of 3 pairs of endings, and has a work of separation of 3.82 J/m² for this one", "Ga ends, before relaxing and in one cell of its face, in Ga, Ga at 0.8 Å, Ga at 2.2 Å, Ga at 3.0 Å", "Co₂Si ends, before relaxing and in one cell of its face, in Co, Co at 0.4 Å, CoSi at 1.1 Å, CoSi at 1.7 Å"], "other_endings": ["in the same DFT with Co₂Si ending in Co, CoSi at 0.7 Å, CoSi at 1.3 Å, Co at 2.0 Å, which ranks 0.72 J/m² behind: contact potential +0.25 eV and work of separation 2.95 J/m², with a bare work function of 4.47 eV for Co₂Si and Co–Ga nearest across (its joined cell's furthest atom, of Ga, moved 0.76 Å)", "in the same DFT with Co₂Si ending in CoSi, CoSi at 0.7 Å, Co at 1.4 Å, Co at 1.8 Å, which ranks 0.81 J/m² behind: contact potential +0.59 eV and work of separation 2.91 J/m², with a bare work function of 4.81 eV for Co₂Si and Co–Ga nearest across (its joined cell's furthest atom, of Ga, moved 2.79 Å; less sure, for a rearranged joined cell)"], "bonding": "shortest distance across 2.33 Å (Co–Ga, the film's atom first); contacts within 1.17 times their covalent radii and 0.7 Å of both atoms' shortest: Co–Ga 45.4 per nm² at 2.33–2.75 Å, Si–Ga 3.9 per nm² at 2.51–2.65 Å", "structure": {"cell_A": [[-6.514, 3.845, 0.0], [-0.147, -7.69, 0.0], [0.0, 0.0, 38.4]], "symbols": "Ga Ga Ga Ga Ga Ga Ga Ga Ga Ga Ga Ga Ga Ga Ga Ga Ga Ga Ga Ga Ga Ga Ga Ga Ga Ga Ga Ga Ga Ga Ga Ga Ga Ga Ga Ga Co Si Si Co Co Co Co Si Si Co Co Co Co Si Si Co Co Co Co Si Si Co Co Co Co Si Si Co Co Co Co Si Si Co Co Co Co Si Si Co Co Co Co Si Si Co Co Co Co Si Si Co Co Co Co Si Si Co Co Co", "substrate_atoms": 36, "positions_from_the_learned_potential_A": [[-2.36, -1.97, 7.43], [-0.14, -3.14, 7.4], [-3.42, -0.48, 9.42], [-5.51, 0.73, 9.96], [-2.15, -1.32, 11.6], [-0.12, -2.52, 12.32], [-3.38, -0.6, 13.81], [-5.37, 0.6, 14.52], [-2.38, -1.2, 16.14], [-0.32, -2.53, 16.52], [-3.01, -0.2, 18.46], [-6.08, 0.0, 18.66], [-4.48, 1.88, 7.43], [-2.26, 0.7, 7.4], [-5.69, -4.32, 9.42], [-1.27, -6.96, 9.96], [-4.27, 2.52, 11.6], [-2.24, 1.32, 12.32], [-5.5, 3.25, 13.81], [-1.15, -7.09, 14.51], [-4.51, -5.08, 16.08], [-2.26, -6.15, 16.64], [-5.62, 2.71, 18.36], [-0.32, -6.4, 18.82], [-0.24, -5.81, 7.43], [-4.53, -3.14, 7.4], [-1.3, -4.32, 9.42], [-3.39, -3.12, 9.96], [-6.54, -1.32, 11.6], [-4.51, -2.52, 12.32], [-1.25, -4.44, 13.81], [-3.31, -3.23, 14.65], [-6.38, -1.32, 16.19], [-4.42, -2.54, 17.32], [-3.17, -4.97, 18.86], [-2.09, -2.63, 19.1], [-3.35, -4.7, 31.0], [-2.22, -2.79, 30.82], [-5.41, 2.97, 30.48], [-6.56, 1.02, 30.17], [-1.21, -4.78, 29.71], [-0.99, -0.71, 29.49], [-2.16, -2.67, 28.59], [-3.31, -4.63, 28.66], [-6.48, 1.16, 27.98], [-5.34, 3.1, 28.04], [-1.06, -4.53, 27.28], [-1.17, -1.0, 27.0], [-3.4, -4.78, 26.35], [-2.26, -2.85, 26.17], [-5.44, 2.91, 25.73], [-0.07, -2.85, 25.59], [-1.26, -4.88, 24.91], [-0.96, -0.64, 24.62], [-2.15, -2.65, 23.93], [-3.27, -4.58, 23.78], [-6.46, 1.19, 23.33], [-5.33, 3.1, 23.22], [-1.0, -4.51, 22.53], [-1.17, -0.96, 22.24], [-3.4, -4.8, 21.49], [-2.27, -2.87, 21.59], [-5.43, 2.96, 20.98], [-0.09, -2.78, 20.95], [-1.24, -4.74, 20.17], [-0.95, -0.68, 19.83], [-6.61, -2.78, 31.0], [-5.48, -0.87, 30.82], [-2.16, 1.05, 30.48], [-3.3, -0.9, 30.17], [-4.46, -2.86, 29.71], [-4.25, 1.22, 29.49], [-5.41, -0.75, 28.59], [-6.57, -2.7, 28.66], [-3.22, -0.76, 27.98], [-2.08, 1.17, 28.04], [-4.32, -2.61, 27.28], [-4.43, 0.92, 27.0], [-0.14, -6.7, 26.35], [-5.52, -0.93, 26.17], [-2.19, 0.99, 25.73], [-3.32, -0.92, 25.59], [-4.51, -2.94, 24.89], [-4.22, 1.28, 24.62], [-5.4, -0.74, 23.92], [-6.54, -2.66, 23.77], [-3.22, -0.76, 23.3], [-2.08, 1.19, 23.2], [-4.34, -2.57, 22.43], [-4.42, 0.88, 22.24], [-0.14, -6.64, 21.47], [-5.48, -0.91, 21.21], [-2.21, 0.98, 20.93], [-3.26, -1.0, 20.79], [-4.53, -3.02, 19.8], [-4.39, 1.1, 19.87]], "relaxed_positions_A": [[-2.36, -1.97, 7.43], [-0.14, -3.14, 7.4], [-3.42, -0.48, 9.42], [-5.51, 0.73, 9.96], [-2.15, -1.32, 11.6], [-0.12, -2.52, 12.32], [-3.38, -0.6, 13.81], [-5.38, 0.6, 14.52], [-2.39, -1.19, 16.14], [-0.31, -2.49, 16.53], [-2.99, -0.21, 18.5], [-6.12, 0.05, 18.67], [-4.48, 1.88, 7.43], [-2.26, 0.7, 7.4], [-5.69, -4.32, 9.42], [-1.27, -6.96, 9.96], [-4.27, 2.52, 11.6], [-2.24, 1.32, 12.32], [-5.5, 3.25, 13.81], [-1.15, -7.09, 14.52], [-4.51, -5.07, 16.07], [-2.27, -6.16, 16.66], [-5.58, 2.74, 18.38], [-0.32, -6.4, 18.84], [-0.24, -5.81, 7.43], [-4.53, -3.14, 7.4], [-1.3, -4.32, 9.42], [-3.39, -3.12, 9.96], [-6.54, -1.32, 11.6], [-4.51, -2.52, 12.32], [-1.25, -4.44, 13.81], [-3.3, -3.22, 14.65], [-6.42, -1.3, 16.18], [-4.44, -2.51, 17.35], [-3.16, -4.97, 18.92], [-2.08, -2.63, 19.14], [-3.34, -4.71, 31.06], [-2.21, -2.8, 30.89], [-5.4, 2.96, 30.55], [-6.54, 1.01, 30.24], [-1.19, -4.79, 29.78], [-0.98, -0.72, 29.56], [-2.14, -2.68, 28.66], [-3.29, -4.64, 28.73], [-6.46, 1.15, 28.04], [-5.32, 3.08, 28.11], [-1.04, -4.54, 27.35], [-1.15, -1.01, 27.07], [-3.38, -4.79, 26.41], [-2.24, -2.86, 26.24], [-5.43, 2.9, 25.8], [-0.05, -2.86, 25.66], [-1.24, -4.89, 24.97], [-0.93, -0.64, 24.66], [-2.13, -2.66, 23.99], [-3.25, -4.57, 23.8], [-6.45, 1.17, 23.38], [-5.3, 3.08, 23.26], [-0.98, -4.53, 22.58], [-1.15, -0.96, 22.28], [-3.39, -4.82, 21.53], [-2.25, -2.88, 21.63], [-5.42, 2.95, 21.02], [-0.07, -2.79, 21.0], [-1.23, -4.74, 20.2], [-0.93, -0.68, 19.85], [-6.59, -2.79, 31.06], [-5.46, -0.88, 30.89], [-2.14, 1.03, 30.55], [-3.29, -0.91, 30.24], [-4.45, -2.87, 29.78], [-4.23, 1.21, 29.56], [-5.4, -0.76, 28.66], [-6.55, -2.72, 28.73], [-3.2, -0.77, 28.04], [-2.06, 1.16, 28.11], [-4.3, -2.62, 27.35], [-4.41, 0.91, 27.07], [-0.12, -6.71, 26.41], [-5.5, -0.94, 26.24], [-2.17, 0.98, 25.8], [-3.31, -0.94, 25.66], [-4.5, -2.96, 24.95], [-4.19, 1.27, 24.66], [-5.39, -0.75, 23.99], [-6.52, -2.67, 23.77], [-3.21, -0.77, 23.35], [-2.08, 1.18, 23.26], [-4.33, -2.57, 22.48], [-4.4, 0.87, 22.28], [-0.12, -6.63, 21.48], [-5.45, -0.91, 21.18], [-2.19, 0.96, 20.96], [-3.24, -1.01, 20.83], [-4.53, -3.04, 19.83], [-4.38, 1.09, 19.89]], "largest_force_eV_per_A": 0.015}, "notes_on_the_results": {"warnings": ["The joined cell has rearranged, moving an atom of Ga in Ga by 2.1 Å, and another search could end elsewhere.", "Co₂Si relaxed to a volume 6% under that of the measured structure from which it started."]}, "run_times": ["structure search with the learned potential PET-MAD and D3 (96 atoms): 184 s on 16 vCPUs (AMD EPYC).", "r²SCAN+rVV10 relaxation of a slab in our DFT code, 7 runs (36 to 96 atoms): 141 to 761 s each on 16 vCPUs (Intel Xeon).", "r²SCAN+rVV10 single point of a slab in our DFT code, 7 runs (36 to 96 atoms): 76 to 569 s each on 16 vCPUs (Intel Xeon)."]}